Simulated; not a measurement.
{"formula": "Ca2Ir4GeP3", "space_group": "P-4m2", "property": "Mössbauer parameters", "of": {"nucleus": "193Ir"}, "method": {"name": "r²SCAN", "program": "dft", "known_error": "These runs use's own PAW data, which differ from the ground state's."}, "notes": ["Spin–orbit coupling is left out, which can move the gradients at and beside Ir. In our tests it moved some heavy elements' by next to nothing, and Bi's in Bi₂Se₃ by over half."], "caution": "Some of these results are doubtful; see the notes after them.", "structure": {"cell": {"a": 4.092, "c": 9.815}, "sites": [["Ca", "2g", 0, 0.5, 0.2532], ["Ir", "1a", 0, 0, 0], ["Ir", "1b", 0.5, 0.5, 0], ["Ir", "2g", 0, 0.5, 0.6306], ["Ge", "1c", 0.5, 0.5, 0.5], ["P", "1d", 0, 0, 0.5], ["P", "2g", 0, 0.5, 0.8656]], "relaxed_in": "r²SCAN", "starting_structure": "a calculated one from the Alexandria database"}, "values": {"sites": {"Ir1": {"isomer_shift_mm_per_s": -0.84, "quadrupole_splitting_mm_per_s": -0.52, "Vzz_1e21_V_per_m2": -3.4, "asymmetry": 0, "Vzz_axis": "along c"}, "Ir2": {"isomer_shift_mm_per_s": -0.81, "quadrupole_splitting_mm_per_s": -0.16, "Vzz_1e21_V_per_m2": -1.04, "asymmetry": 0, "Vzz_axis": "along c"}, "Ir3": {"isomer_shift_mm_per_s": 0.77, "quadrupole_splitting_mm_per_s": 2.45, "Vzz_1e21_V_per_m2": 15.1, "asymmetry": 0.59, "Vzz_axis": "at right angles to c"}}, "mean_isomer_shift_mm_per_s": -0.03}, "ground_state": {"method": "r²SCAN", "program": "dft", "energy_above_hull_meV_per_atom": 105, "magnetic_order": "none"}, "notes_on_the_results": {"notes": ["The parameters are for atoms at rest. Velocities are for the γ ray of 73 keV. The splitting has the sign of eQVzz, for the ground level's tabulated quadrupole moment Q of +751 mb (Stone, IAEA, INDC(NDS)-0833, 2021). A site's number counts its element's sites in the structure's order.", "At Ir2, a coarser mesh of k-points changes the quadrupole splitting by 0.03 mm/s.", "By Löwdin's projections in the DFT code, Ir1's d orbitals hold 8.09 electrons, and dxy + dx²−y² − (dxz + dyz)/2 − dz² is −0.26, with z along the axis of Vzz; Ir2's d orbitals hold 8.09 electrons, and dxy + dx²−y² − (dxz + dyz)/2 − dz² is −0.22, with z along the axis of Vzz; Ir3's d orbitals hold 8.13 electrons, and dxy + dx²−y² − (dxz + dyz)/2 − dz² is +0.02, with z along the axis of Vzz. These counts move charge from anions to cations, so they compare only between sites with like neighbours, and to about 0.03 electron. A positive imbalance makes Vzz more positive, but uneven p orbitals, which aren't counted, often outweigh it.", "The isomer shift is against Ir metal, from the density at the nucleus by a straight line that is fitted to the measured shifts of 7 sites. So few sites make the known error itself unsure, and five of them are complex ions, which we calculated in salts of our own choice."]}, "run_times": {"this_property": ["r²SCAN single point with electric field gradients (10 atoms, 2,352 k-points): 4.2 min on 4 vCPUs (Intel Xeon).", "r²SCAN single point with electric field gradients on a coarser k-mesh as a check (10 atoms, 1,152 k-points): 2.1 min on 4 vCPUs (Intel Xeon).", "r²SCAN single point (10 atoms, 576 k-points): 44 s on 4 vCPUs (Intel Xeon).", "Together these used 28 vCPU-minutes."]}}